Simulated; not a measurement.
{"property": "hyperfine couplings of a paramagnetic defect, as ESR and ENDOR would see them", "host": "wurtzite GaN", "formula": "GaN", "defect": "Al on a site of Ga next to a vacancy of Ga", "symbol": "Al_Ga–v_Ga", "charge": 0, "spin_S": "3/2", "method": "Every coupling is calculated by DFT, and not measured, in the plane-wave PAW program VASP 6.6.1 (a patched build), with the tensors as in Szász, Hornos, Marsman and Gali (Phys. Rev. B 88, 075202). Each is under its method's name: the screened hybrid HSE06; DD-PBE0, an unscreened hybrid with a share of 1/ε∞ = 0.184 of exact exchange (with ε∞ from r²SCAN in our DFT code); the meta-GGA r²SCAN; or the GGA PBEsol. With less exact exchange a trapped carrier tends to spread further. The cell has 156 sites, on r²SCAN's lattice from our DFT code, with the Γ point alone, a cutoff of 405 eV and the PAW files Al_GW, Ga_d_GW and N. The starting structure and the spin came from an earlier search over sites, shapes and spins, in r²SCAN and HSE06 in our DFT code. HSE06 relaxed it at that spin, aiming at forces under 0.05 eV/Å. Each method was then made self-consistent at that one structure and spin, from HSE06's orbitals. To show the one k-point's error, which is probably smaller in the hybrids, PBEsol was also run on a 2×2×2 Monkhorst–Pack mesh. The contact term includes VASP's perturbative term for the core's polarisation at N, which VASP finds with a GGA's potential in every method. It leaves out the frozen core's polarisation at Al and Ga. No zero-field splitting is given, since this method can't give one for spins on heavier atoms or on separate anions. The calculation is scalar-relativistic, with no spin–orbit coupling, and so has no g shift and no orbital term. It has no vibrations either. Nuclear spins, moments and abundances are from EasySpin's table, after Stone (IAEA INDC(NDS)-0658 and 0650).", "lab_check": "For nuclei other than transition-metal guests' own, the method passed its check against 73 measured couplings of 45 centres: HSE06's median error in a coupling's size was 7%, with 65 within 30%. DD-PBE0's was 7%, r²SCAN's 10% and PBEsol's 19%. HSE06's median error in 16 measured quadrupole couplings' sizes was 8%, and 58 of 71 centres had the point group of their source's model. Signs weren't checked, and many of the measured values were read from abstracts or from others' tables. Another 8 measured centres have no finished calculation.", "known_error": "In tests in HSE06 on a few centres, the largest coupling of the atom with the most spin changed by up to 7% in a cell twice as large (5 centres, in SiC, AlN, Si₃N₄ and HfO₂), by up to 3% with a higher cutoff and finer grids (9 centres), and by under 1% when relaxed further (10). In the first two of those tests, weaker couplings changed by up to 11% and 6%. All of those were at the Γ point. For five more centres in smaller cells of InGaZnO₄, In₂O₃ and ZnO, three of them at a mean-value point, the higher cutoff and finer grids changed none by over 4%. In narrower gaps the spin reaches further, and the errors are larger: for Se⁺ in Si, in PBEsol, 512 sites on a mesh changed the nearest Si's coupling by about 20%, and a weaker one by over a factor of two. Each PAW file was tested on a few small radicals or free ions, against all-electron X2C in PySCF in the same functional, with the coupling's operator by our own code. Each isotope below has VASP's error in a for the worst test with s-like spin, and for the worst with pure p or d spin, whose a comes from polarisation alone, where there was such a test. Those errors are percentages of the all-electron HSE06 value, and a positive one lies on the side away from zero. With p or d spin, much of r²SCAN's and PBEsol's difference from HSE06 in a is this error in the core's treatment, so b and the atoms' spins compare the functionals more fairly. The field gradients weren't tested in that way. Quadrupole couplings of B, Zn, Ga, Ge and In may be somewhat off. Searching 61 defects again, with three times the random moves, found a lower state at 7 of their 183 stable charges (4%).", "definitions": "Couplings are for H = S·A·I, with the state's whole spin S, and include the sign of the isotope's magnetic moment. The isotropic part a is the contact term. The axial part b is half of the dipolar principal value of largest size, so an axial tensor has a + 2b along its axis and a − b across it. At g = 2, 28.0 MHz splits a line by 1 mT. Vzz is the electric field gradient's principal value of largest size, and η is |Vxx − Vyy|/|Vzz|. In the methods other than HSE06, b and Vzz are from the principal values whose axes lie nearest to HSE06's. An atom's spin is the net spin, in electrons, of all the space that is nearer to it than to any other atom, so a vacancy's is shared among its neighbours. The parts by angular momentum are those within its PAW sphere, which misses much of a diffuse orbital and can take in some of a neighbour's. Places are in Å from the defect's middle. They and the axes are in the Cartesian frame of the primitive cell below. A small v is a vacancy.", "notes": ["Another state, with Sz = 1/2, was relaxed too, and in HSE06 lies 0.04 eV above this one. That one has opposed spins, and so is a mixture of spin states, whose own energies usually lie further apart.", "The quadrupole coupling of Al may be somewhat too small, through its PAW file."], "structure_in_HSE06": {"in_words": "One Al lies on a 4-fold site of Ga, with 4 N at 1.87 to 1.91 Å. A 4-fold site of Ga is empty, 3.19 Å from the Al.", "atoms_as_element_x_y_z_spin": ["Al 0.00 -0.93 1.29 0.00", "N 0.00 0.88 0.86 0.60", "N 1.56 -1.81 0.68 0.00", "N -1.56 -1.81 0.68 0.00", "N 0.00 -0.92 3.21 0.03", "N 0.00 -1.08 -1.99 0.68", "N 1.75 1.94 -1.99 0.71", "N -1.76 1.95 -1.99 0.71"]}, "spin_on_all_atoms_by_element": {"HSE06": {"Al": 0.0, "Ga": -0.05, "N": 3.05}, "DD-PBE0": {"Al": 0.0, "Ga": -0.04, "N": 3.04}, "r²SCAN": {"Al": 0.0, "Ga": -0.06, "N": 3.06}, "PBEsol": {"Al": 0.0, "Ga": 0.01, "N": 2.98}, "PBEsol on the mesh": {"Al": 0.0, "Ga": 0.02, "N": 2.98}}, "isotopes": {"²⁷Al": {"I": "5/2", "γ/2π_MHz/T": 11.103, "Q_barn": 0.1466, "natural_abundance_percent": 100.0, "tests_on_radicals": {"with s-like spin": {"all_electron_a_in_HSE06_MHz": 640, "VASP's_error_percent": {"HSE06": -1, "r²SCAN": -5, "PBEsol": 0}}, "with pure p spin": {"all_electron_a_in_HSE06_MHz": -118, "VASP's_error_percent": {"HSE06": 4, "r²SCAN": 11, "PBEsol": -4}}, "VASP's_error_in_b_in_HSE06_percent": 0}}, "¹⁴N": {"I": "1", "γ/2π_MHz/T": 3.078, "Q_barn": 0.02044, "natural_abundance_percent": 99.632, "tests_on_radicals": {"with s-like spin": {"all_electron_a_in_HSE06_MHz": 127, "VASP's_error_percent": {"HSE06": 2, "r²SCAN": 13, "PBEsol": 5}}, "with pure p spin": {"all_electron_a_in_HSE06_MHz": 26.2, "VASP's_error_percent": {"HSE06": 6, "r²SCAN": 67, "PBEsol": 22}}, "VASP's_error_in_b_in_HSE06_percent": 3}}, "⁶⁹Ga": {"I": "3/2", "γ/2π_MHz/T": 10.248, "Q_barn": 0.171, "natural_abundance_percent": 60.108, "tests_on_radicals": {"with s-like spin": {"all_electron_a_in_HSE06_MHz": 1783, "VASP's_error_percent": {"HSE06": -1, "r²SCAN": -3, "PBEsol": 0}}, "with pure p spin": {"all_electron_a_in_HSE06_MHz": -310, "VASP's_error_percent": {"HSE06": 22, "r²SCAN": 31, "PBEsol": 5}}, "VASP's_error_in_b_in_HSE06_percent": -2}}}, "about_the_shells": "No symmetry was imposed on the runs. The approximate point group has those of the crystal's operations that keep the nearby atoms within 0.07 Å (0.2 Å in a flexible network, if its bonds match), and the main spins and their couplings within 15%, in HSE06 or on a mesh if one was run. Spins and tensors are averaged over it, since the supercell and its k-point often have less symmetry than the defect. Where they split like nuclei by more than that, the group found is too low. A shell is the nuclei of one element that lie about as far from the defect's middle and whose principal values match within about 5% of the largest, by symmetry or by chance. Its values are their mean, and its place, neighbours and axis are those of one of them. Only the defect's own atoms, those with the most spin and the most strongly coupled are given, and none that lies nearly as close to the defect's image in the next cell. The values are for one frozen structure, whose spin can be gathered on fewer atoms than ESR finds. A real centre that hops or tunnels between like distortions shows their average, and one on another of the host's sites may differ.", "approximate_point_group": "Cs", "shells": [{"nucleus": "²⁷Al", "count": 1, "role": "the defect's own", "place_Å": "0.00 -0.93 1.29", "from_the_nearest_atom_with_the_most_spin_Å": 4.7, "neighbours": "4 N at 1.87 to 1.91 Å", "spin_on_each_atom": {"HSE06": -0.001, "DD-PBE0": 0.0, "r²SCAN": -0.001, "PBEsol": 0.003, "PBEsol on the mesh": 0.003}, "spin_in_its_sphere_in_HSE06": {"s": -0.002, "p": -0.003, "d": 0.003}, "isotropic_a_MHz": {"HSE06": -7.41, "DD-PBE0": -7.14, "r²SCAN": -7.56, "PBEsol": -6.32, "PBEsol on the mesh": -6.29}, "axial_b_MHz": {"HSE06": 0.37, "DD-PBE0": 0.38, "r²SCAN": 0.32, "PBEsol": 0.37, "PBEsol on the mesh": 0.38}, "principal_values_in_HSE06_MHz": [-7.87, -7.69, -6.67], "axis_of_b_in_HSE06": "0.00 1.00 -0.02", "quadrupole_coupling_eQVzz/h_MHz": {"HSE06": 3.08, "DD-PBE0": 3.09, "r²SCAN": 3.04, "PBEsol": 3.16, "PBEsol on the mesh": 3.18}, "η_in_HSE06": 0.57}, {"nucleus": "¹⁴N", "count": 2, "role": "the one with the most spin in HSE06", "place_Å": "-1.76 1.95 -1.99", "neighbours": "3 Ga at 1.92 to 1.93 Å", "spin_on_each_atom": {"HSE06": 0.71, "DD-PBE0": 0.69, "r²SCAN": 0.681, "PBEsol": 0.6, "PBEsol on the mesh": 0.607}, "spin_in_its_sphere_in_HSE06": {"s": 0.022, "p": 0.464}, "isotropic_a_MHz": {"HSE06": 12.6, "DD-PBE0": 11.4, "r²SCAN": 18.4, "PBEsol": 8.38, "PBEsol on the mesh": 8.56}, "core's_part_of_a_in_HSE06_MHz": -11.2, "axial_b_MHz": {"HSE06": 10.9, "DD-PBE0": 10.7, "r²SCAN": 10.6, "PBEsol": 8.92, "PBEsol on the mesh": 9.08}, "principal_values_in_HSE06_MHz": [34.4, 1.65, 1.61], "axis_of_b_in_HSE06": "0.81 -0.48 0.33", "quadrupole_coupling_eQVzz/h_MHz": {"HSE06": 3.26, "DD-PBE0": 3.09, "r²SCAN": 2.97, "PBEsol": 2.16, "PBEsol on the mesh": 2.25}, "η_in_HSE06": 0.04}, {"nucleus": "¹⁴N", "count": 1, "place_Å": "0.00 -1.08 -1.99", "from_the_nearest_atom_with_the_most_spin_Å": 3.49, "neighbours": "3 Ga at 1.91 to 1.92 Å", "spin_on_each_atom": {"HSE06": 0.683, "DD-PBE0": 0.667, "r²SCAN": 0.659, "PBEsol": 0.587, "PBEsol on the mesh": 0.595}, "spin_in_its_sphere_in_HSE06": {"s": 0.022, "p": 0.449}, "isotropic_a_MHz": {"HSE06": 12.7, "DD-PBE0": 11.5, "r²SCAN": 18.2, "PBEsol": 8.54, "PBEsol on the mesh": 8.79}, "core's_part_of_a_in_HSE06_MHz": -10.9, "axial_b_MHz": {"HSE06": 10.6, "DD-PBE0": 10.3, "r²SCAN": 10.3, "PBEsol": 8.74, "PBEsol on the mesh": 8.89}, "principal_values_in_HSE06_MHz": [33.8, 2.11, 2.1], "axis_of_b_in_HSE06": "0.00 0.94 0.33", "quadrupole_coupling_eQVzz/h_MHz": {"HSE06": 3.06, "DD-PBE0": 2.91, "r²SCAN": 2.8, "PBEsol": 2.07, "PBEsol on the mesh": 2.16}, "η_in_HSE06": 0.06}, {"nucleus": "⁶⁹Ga", "count": 2, "place_Å": "1.58 3.71 -1.28", "from_the_nearest_atom_with_the_most_spin_Å": 1.92, "neighbours": "4 N at 1.92 to 1.96 Å", "spin_on_each_atom": {"HSE06": -0.005, "DD-PBE0": -0.004, "r²SCAN": -0.005, "PBEsol": 0.0, "PBEsol on the mesh": 0.0}, "spin_in_its_sphere_in_HSE06": {"s": -0.005, "p": -0.008, "d": 0.008}, "isotropic_a_MHz": {"HSE06": -31.6, "DD-PBE0": -30.3, "r²SCAN": -32.8, "PBEsol": -27.1, "PBEsol on the mesh": -25.6}, "axial_b_MHz": {"HSE06": -0.39, "DD-PBE0": -0.46, "r²SCAN": -0.38, "PBEsol": -0.7, "PBEsol on the mesh": -0.68}, "principal_values_in_HSE06_MHz": [-32.4, -31.6, -30.9], "quadrupole_coupling_eQVzz/h_MHz": {"HSE06": 8.14, "DD-PBE0": 8.23, "r²SCAN": 8.31, "PBEsol": 8.83, "PBEsol on the mesh": 8.76}, "η_in_HSE06": 0.71}, {"nucleus": "⁶⁹Ga", "count": 2, "place_Å": "-3.20 0.91 -1.27", "from_the_nearest_atom_with_the_most_spin_Å": 1.92, "neighbours": "4 N at 1.92 to 1.96 Å", "spin_on_each_atom": {"HSE06": -0.005, "DD-PBE0": -0.004, "r²SCAN": -0.005, "PBEsol": -0.001, "PBEsol on the mesh": -0.001}, "spin_in_its_sphere_in_HSE06": {"s": -0.005, "p": -0.009, "d": 0.008}, "isotropic_a_MHz": {"HSE06": -30.7, "DD-PBE0": -29.3, "r²SCAN": -31.6, "PBEsol": -26.0, "PBEsol on the mesh": -25.5}, "axial_b_MHz": {"HSE06": -0.35, "DD-PBE0": -0.42, "r²SCAN": -0.34, "PBEsol": -0.66, "PBEsol on the mesh": -0.68}, "principal_values_in_HSE06_MHz": [-31.4, -30.6, -30.1], "axis_of_b_in_HSE06": "-0.02 0.57 0.82", "quadrupole_coupling_eQVzz/h_MHz": {"HSE06": 8.22, "DD-PBE0": 8.31, "r²SCAN": 8.37, "PBEsol": 8.88, "PBEsol on the mesh": 8.82}, "η_in_HSE06": 0.71}, {"nucleus": "⁶⁹Ga", "count": 2, "place_Å": "1.61 -1.82 -1.26", "from_the_nearest_atom_with_the_most_spin_Å": 3.83, "neighbours": "4 N at 1.91 to 1.96 Å", "spin_on_each_atom": {"HSE06": -0.005, "DD-PBE0": -0.004, "r²SCAN": -0.005, "PBEsol": 0.0, "PBEsol on the mesh": 0.0}, "spin_in_its_sphere_in_HSE06": {"s": -0.005, "p": -0.008, "d": 0.008}, "isotropic_a_MHz": {"HSE06": -30.6, "DD-PBE0": -29.2, "r²SCAN": -31.6, "PBEsol": -26.1, "PBEsol on the mesh": -24.7}, "axial_b_MHz": {"HSE06": 0.36, "DD-PBE0": 0.38, "r²SCAN": 0.21, "PBEsol": 0.15, "PBEsol on the mesh": 0.18}, "principal_values_in_HSE06_MHz": [-31.3, -30.6, -29.8], "quadrupole_coupling_eQVzz/h_MHz": {"HSE06": 7.91, "DD-PBE0": 8.03, "r²SCAN": 8.18, "PBEsol": 8.8, "PBEsol on the mesh": 8.64}, "η_in_HSE06": 0.9}, {"nucleus": "⁶⁹Ga", "count": 2, "place_Å": "-1.59 1.85 -3.91", "from_the_nearest_atom_with_the_most_spin_Å": 1.93, "neighbours": "4 N at 1.93 to 1.95 Å", "spin_on_each_atom": {"HSE06": -0.003, "DD-PBE0": -0.002, "r²SCAN": -0.004, "PBEsol": 0.001, "PBEsol on the mesh": 0.001}, "spin_in_its_sphere_in_HSE06": {"s": -0.005, "p": -0.008, "d": 0.009}, "isotropic_a_MHz": {"HSE06": -29.9, "DD-PBE0": -28.7, "r²SCAN": -31.5, "PBEsol": -26.2, "PBEsol on the mesh": -25.9}, "axial_b_MHz": {"HSE06": 1.01, "DD-PBE0": 1.02, "r²SCAN": 0.97, "PBEsol": 1.1, "PBEsol on the mesh": 1.1}, "principal_values_in_HSE06_MHz": [-31.1, -30.7, -27.9], "axis_of_b_in_HSE06": "-0.63 0.37 0.68", "quadrupole_coupling_eQVzz/h_MHz": {"HSE06": -6.93, "DD-PBE0": -6.99, "r²SCAN": -6.9, "PBEsol": -7.5, "PBEsol on the mesh": -7.41}, "η_in_HSE06": 0.66}, {"nucleus": "¹⁴N", "count": 1, "place_Å": "0.00 0.88 0.86", "from_the_nearest_atom_with_the_most_spin_Å": 3.51, "neighbours": "1 Al at 1.87 Å and 2 Ga at 1.92 Å", "spin_on_each_atom": {"HSE06": 0.601, "DD-PBE0": 0.598, "r²SCAN": 0.591, "PBEsol": 0.548, "PBEsol on the mesh": 0.559}, "spin_in_its_sphere_in_HSE06": {"s": 0.02, "p": 0.399}, "isotropic_a_MHz": {"HSE06": 11.5, "DD-PBE0": 10.4, "r²SCAN": 16.1, "PBEsol": 7.94, "PBEsol on the mesh": 8.18}, "core's_part_of_a_in_HSE06_MHz": -9.65, "axial_b_MHz": {"HSE06": 9.37, "DD-PBE0": 9.3, "r²SCAN": 9.25, "PBEsol": 8.12, "PBEsol on the mesh": 8.33}, "principal_values_in_HSE06_MHz": [30.2, 2.15, 2.04], "axis_of_b_in_HSE06": "0.00 -0.01 1.00", "quadrupole_coupling_eQVzz/h_MHz": {"HSE06": 2.83, "DD-PBE0": 2.79, "r²SCAN": 2.69, "PBEsol": 2.21, "PBEsol on the mesh": 2.32}, "η_in_HSE06": 0.48}], "agreement_between_methods": {"about": "Each is against HSE06. The overlap is 1 − Σ|s − s′|/Σ(|s| + |s′|) over all atoms, and is 1 where their spins are the same. The counts and the mean are over the shells above that have a principal value of 5 MHz or more in HSE06, and the mean is of the changes' sizes, in the principal value whose axis lies nearest to that of HSE06's largest.", "DD-PBE0": {"overlap_of_the_atoms'_spins": 0.98, "shells_with_the_same_sign_of_a": "8 of 8", "same_strongest_shell": true, "mean_change_in_the_largest_principal_value_percent": 4}, "r²SCAN": {"overlap_of_the_atoms'_spins": 0.97, "shells_with_the_same_sign_of_a": "8 of 8", "same_strongest_shell": true, "mean_change_in_the_largest_principal_value_percent": 8}, "PBEsol": {"overlap_of_the_atoms'_spins": 0.88, "shells_with_the_same_sign_of_a": "8 of 8", "same_strongest_shell": false, "mean_change_in_the_largest_principal_value_percent": 16}}, "host_crystal": {"space_group": "P6_3mc", "primitive_cell_Å": ["3.1839 0.0000 0.0000", "-1.5920 2.7574 0.0000", "0.0000 0.0000 5.1846"], "supercell_matrix": [[3, -1, 1], [-2, -3, 2], [1, -2, -2]], "nearest_image_Å": 12.6}, "run_times": ["a rough start in PBEsol or PBEsol+U, an HSE06 relaxation, and the couplings in HSE06 and then in the three other methods, and in PBEsol on a mesh, in VASP (155 atoms): 6,590 s on 32 vCPUs (AMD EPYC).", "a rough start in PBEsol or PBEsol+U and an HSE06 relaxation of the other state, in VASP (155 atoms): 3,000 s on 32 vCPUs (Intel Xeon)."]}